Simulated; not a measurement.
{"formula": "NbCo2Ir", "space_group": "Cmcm", "property": "Mössbauer parameters", "of": {"nucleus": "193Ir"}, "method": {"name": "r²SCAN", "program": "dft", "known_error": "These runs use the DFT code's usual PAW data, as the ground state did."}, "notes": ["The hyperfine field rests on the calculated magnetic order, leaves out its orbital and dipolar parts, which can be as large, and isn't given as a value. It has hardly been tested at this nucleus, and may be several times off.", "Spin–orbit coupling is left out, which can move the gradients at and beside Ir. In our tests it moved some heavy elements' by next to nothing, and Bi's in Bi₂Se₃ by over half.", "The gradients are those of the magnetic state, whose order, uneven filling of the orbitals or slight distortion can give a site a gradient or an asymmetry that the structure's symmetry forbids.", "The remaining notes are on the crystal's structure and ground state.", "r²SCAN puts the magnetic metals Cr, Fe and Co too low in energy beside many of their compounds, so one that has been made can seem unstable, most of all where that element is among its competing phases.", "r²SCAN can give a metal moments that are too large, or that the real one lacks, and can choose the wrong order."], "structure": {"cell": {"a": 5.397, "b": 9.097, "c": 4.303}, "sites": [["Nb", "4c", 0, 0.1633, 0.25], ["Co", "8g", 0.241, 0.4184, 0.25], ["Ir", "4c", 0, 0.6585, 0.25]], "relaxed_in": "r²SCAN", "starting_structure": "a calculated one from the Open Quantum Materials Database"}, "values": {"sites": {"Ir": {"isomer_shift_mm_per_s": 1.47, "quadrupole_splitting_mm_per_s": -1.54, "Vzz_1e21_V_per_m2": -9.81, "asymmetry": 0.32, "Vzz_axis": "along c", "contact_hyperfine_field_T": null}}}, "ground_state": {"method": "r²SCAN", "program": "dft", "energy_above_hull_meV_per_atom": 13, "magnetic_order": "antiferromagnetic"}, "notes_on_the_results": {"notes": ["The parameters are for atoms at rest. Velocities are for the γ ray of 73 keV. The splitting has the sign of eQVzz, for the ground level's tabulated quadrupole moment Q of +751 mb (Stone, IAEA, INDC(NDS)-0833, 2021).", "At Ir the calculation gives a contact hyperfine field of zero.", "By Löwdin's projections in the DFT code, Ir's d orbitals hold 7.97 electrons, and dxy + dx²−y² − (dxz + dyz)/2 − dz² is −0.01, with z along the axis of Vzz. These counts move charge from anions to cations, so they compare only between sites with like neighbours, and to about 0.03 electron. A positive imbalance makes Vzz more positive, but uneven p orbitals, which aren't counted, often outweigh it.", "The isomer shift is against Ir metal, from the density at the nucleus by a straight line that is fitted to the measured shifts of 7 sites. So few sites make the known error itself unsure, and five of them are complex ions, which we calculated in salts of our own choice."]}, "run_times": {"this_property": ["r²SCAN single point with electric field gradients (16 atoms, 880 k-points, spin-polarised): 2.0 min on 16 vCPUs (Intel Xeon).", "r²SCAN single point with electric field gradients on a coarser k-mesh as a check (16 atoms, 432 k-points, spin-polarised): 92 s on 16 vCPUs (Intel Xeon).", "r²SCAN single point (16 atoms, 432 k-points, spin-polarised): 56 s on 16 vCPUs (AMD EPYC).", "Together these used 71 vCPU-minutes."]}}